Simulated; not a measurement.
{"formula": "SrCaRh2N2", "space_group": "P-4m2", "property": "Bader charges", "method": {"name": "r²SCAN, with Bader's analysis of the density", "program": "our DFT code", "known_error": "In our tests on over 100 crystals, our DFT code's and VASP's mean charges of an element differed by 0.01 e in the median, and by about 0.3 e at most, in perchlorates, where our DFT code's match a calculation with all the electrons."}, "notes": ["A Bader charge is not an oxidation state: in a salt it's usually smaller, and in an alloy it also counts how the atoms share the space.", "Our own script averages the atoms' charges, and gives any maximum of the density on a bond between two like atoms of a non-metal or metalloid to those atoms.", "Electrons between the atoms, as in an electride, count as an atom's unless the density has a maximum there."], "structure": {"cell": {"a": 3.749, "c": 7.366}, "sites": [["Sr", "1a", 0, 0, 0], ["Ca", "1d", 0, 0, 0.5], ["Rh", "2f", 0.5, 0.5, 0.2711], ["N", "2g", 0, 0.5, 0.2678]], "relaxed_in": "r²SCAN", "starting_structure": "a calculated one from the Open Quantum Materials Database"}, "values": {"mean_charges_e": {"Sr": 1.44, "Ca": 1.46, "Rh": -0.13, "N": -1.32}, "mean_basin_volumes_Å3": {"Sr": 17.7, "Ca": 12.5, "Rh": 23.7, "N": 12.9}}, "ground_state": {"method": "r²SCAN", "program": "our DFT code", "energy_above_hull_meV_per_atom": 0, "magnetic_order": "none"}, "run_times": {"this_property": ["Our DFT code, r²SCAN single point with Bader charges (6 atoms, 968 k-points): 19 s on 4 vCPUs (AMD EPYC)."]}}